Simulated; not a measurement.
{"formula": "CaGe3S4", "space_group": "Pm", "property": "spin–orbit splittings at the band edges", "method": {"name": "r²SCAN with spin–orbit coupling", "program": "dft", "known_error": "In our tests on 11 semiconductors with no atom heavier than tellurium, r²SCAN's split-off energies were typically 5% under the measured ones (in Carrier and Wei, arXiv:cond-mat/0403409), while its gaps are usually too narrow, and its spin splittings have had only one test against measurement (Sakano et al., arXiv:1205.3005)."}, "notes": ["The bands, and so the gap, were made self-consistent with spin–orbit coupling, with no atom moved.", "Coordinates of k are in the reciprocal axes of the conventional cell."], "caution": "The crystal's structure or ground state is in some doubt; see the notes after the results.", "structure": {"cell": {"a": 4.12, "b": 3.748, "c": 10.706, "beta": 92.09}, "sites": [["Ca", "1a", 0, 0, 0], ["Ge", "1a", 0.189, 0, 0.5147], ["Ge", "1b", 0.5257, 0.5, 0.7244], ["Ge", "1b", 0.7455, 0.5, 0.2347], ["S", "1a", 0.3738, 0, 0.237], ["S", "1a", 0.9108, 0, 0.7269], ["S", "1b", 0.4906, 0.5, 0.9437], ["S", "1b", 0.8341, 0.5, 0.4525]], "relaxed_in": "r²SCAN+rVV10", "starting_structure": "a calculated one from the Open Quantum Materials Database"}, "values": {"r²SCAN_gap_without_the_coupling_eV": 0.85, "r²SCAN_gap_with_the_coupling_eV": 0.84, "valence_top_at": "near k = (0.47, 0, −0.27)", "conduction_bottom_at": "near k = (0.5, 0, −0.04)", "valence_spin_splitting_meV": 4, "conduction_spin_splitting_meV": 6, "conduction_spin_splitting_coefficient_α_eV_Å": 0.26}, "ground_state": {"method": "r²SCAN+rVV10", "program": "dft", "energy_above_hull_meV_per_atom": 72, "magnetic_order": "none"}, "notes_on_the_results": {"notes": ["Without the coupling, neither edge is a threefold level that lies clear of the other bands, so no split-off energy is given.", "Spins at the valence edge: the band's two branches lie 4.4 meV apart. The edge lies 0.141 Å⁻¹ from the zone-boundary point k = (0.5, 0, −0.5), where time reversal makes them meet, and 24 meV higher than the band there. That is more than the splitting, so the edge has been moved by something else, and no linear coefficient describes it. Close to that point the band's branches part by 2αk, with α of 0.13 eV Å roughly along [3 0 1], 0.06 along [0 1 0], and next to nothing at right angles to both, which doesn't count as the edge's.", "Spins at the conduction edge: the band's two branches lie 5.9 meV apart. The edge lies 0.024 Å⁻¹ from the zone-boundary point k = (0.5, 0, 0), where time reversal makes them meet, and 1.2 meV lower than the band there. Near that point they part by 2αk, with a linear coefficient α of 0.26 eV Å along [0 1 0], 0.13 roughly along [2 0 −3], and next to nothing at right angles to both. The edge's offset is partly in a direction with less splitting, and parts the levels only as 0.011 Å⁻¹ would at the largest α. The spins turn the opposite way to k as k goes round the point, in Dresselhaus's pattern. Their component along any one axis makes up at most 80% of their squared length, with each direction of k weighted by its splitting squared. Rashba's pattern makes up 10% of the spins' squared length, with the same weights.", "The remaining notes are on the crystal's structure and ground state.", "The crystal's relaxation moved far from the starting structure.", "The crystal's strongest bonds, judged by their lengths, formed layers before its relaxation, and now form a three-dimensional network.", "At its size, the gap in r²SCAN+rVV10 is typically 20 to 40% too narrow, by our tests, and can be under half the real one."]}, "run_times": {"this_property": ["r²SCAN single point, 2 runs (8 atoms): 7 s (60 k-points) and 23 s (240 k-points) on 4 vCPUs.", "r²SCAN single point with band energies, 4 runs (8 atoms, 60 k-points): from 13 s (bands at 44 k-points) to 21 s (bands at 136 k-points) on 4 vCPUs, summing to 62 s.", "r²SCAN+SOC single point with band energies (8 atoms, 60 k-points, with a search for the band edges over many further k-points): 25 s on 16 vCPUs (AMD EPYC).", "Together these used 13 vCPU-minutes."]}}